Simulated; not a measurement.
{"formula": "U2NpN6", "space_group": "C2/m", "property": "Mössbauer parameters", "of": {"nucleus": "237Np"}, "method": {"name": "r²SCAN", "program": "dft", "known_error": "In our tests its isomer shifts missed 6 measured ones by 6 mm/s on average, of a range of 92."}, "notes": ["The parameters are for atoms at rest. They are calculated with harder PAW data than usual. Velocities are for the γ ray of 59.54 keV. The coupling is eQVzz, for the ground level's tabulated quadrupole moment Q of +3886 mb (Stone, IAEA, INDC(NDS)-0833, 2021).", "The isomer shift is against NpAl₂, from the density at the nucleus by a straight line that is fitted to the measured shifts of 6 sites. So few sites, of which only one is in a metal, make the known error itself unsure. The one of Np(VI) was missed by 16 mm/s when it was left out of the fit. We haven't compared this nucleus's calculated couplings with measured ones.", "Spin–orbit coupling is left out, which can move the gradients at and beside U and Np. In our tests it moved some heavy elements' by next to nothing, and Bi's in Bi₂Se₃ by over half.", "The gradients are those of the magnetic state, whose order, uneven filling of the orbitals or slight distortion can give a site a gradient or an asymmetry that the structure's symmetry forbids.", "The remaining notes are on the crystal's structure and ground state.", "A partly filled 5f shell has several states in r²SCAN, and a calculation can end in one that is up to 0.1 eV per atom above the lowest, with another gap and another ranking of the magnetic orders. An order of the 5f electrons can distort a crystal far more here than it really does: in our tests it strained a cubic one by 3.5%. In our tests against measurement, r²SCAN bound U₂N₃ too strongly, by 0.12 to 0.15 eV per atom, though it had UN's formation energy right.", "The ground state's moments on neptunium are the spins alone, without the orbital moments that spin–orbit coupling brings. The real moments on neptunium, and their order, may be quite different, or they may vanish.", "r²SCAN puts the filled 5f levels of neptunium too high and the empty ones too low, so the real gap may be much wider than r²SCAN's.", "The ground state's two gaps alone don't show whether spin–orbit coupling has inverted the bands.", "r²SCAN can choose the wrong magnetic order, or give one to a crystal that really has none."], "structure": {"cell": {"a": 12.169, "b": 3.73, "c": 5.275, "beta": 113.74}, "sites": [["U", "4i", 0.3341, 0, 0.3379], ["Np", "2a", 0, 0, 0], ["N", "4i", 0.1612, 0, 0.9378], ["N", "4i", 0.1728, 0, 0.4506], ["N", "4i", 0.4922, 0, 0.7422]], "relaxed_in": "r²SCAN", "starting_structure": "a calculated one from the Alexandria database"}, "values": {"sites": {"Np": {"isomer_shift_mm_per_s": -40, "quadrupole_coupling_mm_per_s": null}}}, "ground_state": {"method": "r²SCAN", "program": "dft", "energy_above_hull_meV_per_atom": 59, "magnetic_order": "ferromagnetic"}, "notes_on_the_results": {"notes": ["At Np the calculation gives a quadrupole coupling eQVzz of −26.84 mm/s, from Vzz = −13.7 along b and η = 0.70, with Vzz in 10²¹ V/m².", "No quadrupole coupling is given as a value, since the f shell may be partly filled, and this calculation can't be relied on for which of its orbitals are filled.", "No hyperfine field is given, since at Np it usually comes mostly from the 5f electrons' orbital moment, which needs spin–orbit coupling.", "The remaining notes are on the crystal's structure and ground state.", "The crystal's relaxation began in space group Immm with 9 atoms in the primitive cell, and didn't keep that symmetry."]}, "run_times": {"this_property": ["r²SCAN single point with electric field gradients (36 atoms, 256 k-points, spin-polarised, 800 eV cutoff): 7.7 min on 32 vCPUs (Intel Xeon)."]}}